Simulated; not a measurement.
{"material": "Pt(111) on WO₃(001) (monoclinic tungsten trioxide structure)", "family": "metal films on oxides and halides", "design": {"metal": "Pt(111)", "substrate": "WO3(001)"}, "interface": "Pt(111) on WO₃(001) (monoclinic tungsten trioxide structure)", "metal_structure": "fcc", "model": "A clean film on a clean face, at 0 K. It is strained to a common cell with at least six of its atoms to a layer, and never to a smaller one or a multiple of that, even where the two lattices match, so it usually meets the face at many different sites. The work of adhesion is the work to part them, or twice the metal's surface energy if that is less. The contact angle follows from it by the Young–Dupré equation.", "method": "r²SCAN+rVV10 with PAW at 450 eV, in the DFT code. The learned potential PET-MAD searched for the face's reconstruction and the film's placing, and DFT relaxed the lowest that it found, with the ceramic's lower half held and the film's outer layers rigid. There is no dipole correction. Each material's crystal and surface energy, and an insulator's band edges, were calculated once beforehand, and aren't among this design's timed runs.", "check_against_measurements": {"summary": "The work of adhesion was compared with published wetting, mostly read at second hand (Harding 1970, Ogino 1973, Li 1992, Gladkikh 2015, and others). Nearly all is of liquid drops, whose works were divided by 0.78, the median ratio of the liquids' measured tensions to the calculated surface energies. On 46 pairs, changes were 0.73 J/m² off, against 0.84 for predicting none, but changes of substrate alone were no better than predicting none, and Fe, Co and Ni on silica came out about 1 J/m² too low. So the least change is supported only for a change of metal. A single contact angle, fitted to all pairs, does better, at 0.60. Pairs that reacted in the laboratory were left out, though some are allowed here, such as Ti on MgO. The angle was not scored, and the height and the barrier are unchecked. Three pairs that were found later, on Y₂O₃ and BaTiO₃, were missed by 0.4 to 0.6 J/m², and leave those figures nearly as they are. Only 16 of the listed crystals were compared, so the rest are unchecked, as are films of Sb, Bi and compounds.", "properties": {"work of adhesion": {"bar": "missed, with an error in a change of 0.73 J/m² where at most 0.45 was allowed, and 73% of signs right where 80% were needed", "least_change_taken_as_resolved": "0.8 J/m²"}}, "failed": {"a work of adhesion's change between two substrates": "an error in a change of 0.68 J/m², against a bar of 0.45 and 0.60 for predicting no change"}}, "known_limit": "The work to part is the strained film's, while the metal's surface energy is the unstrained one. The contact angle, the cap on the work of adhesion and any interface energy therefore mix the two, and may be biased where the strain changes the film's area by over 5%, as it does in this cell. The size of that bias wasn't calculated.", "warnings": ["A barrier below about 1 eV may be no barrier at all, since r²SCAN's Fermi level stops near its own conduction edge, which lies up to 0.8 eV below HSE06's.", "There is no Hubbard U, and no spin unless the metal is a magnet, so electrons that pass to the oxide's cations are poorly described."], "work_of_adhesion_J_per_m2": 0.62, "work_to_part_J_per_m2": 0.62, "work_to_part_before_sides_relax_J_per_m2": 0.8, "work_to_part_by_PET_MAD_J_per_m2": 0.32, "contact_angle_degrees": 135, "metal_surface_energy_J_per_m2": 2.1, "ceramic_surface_energy_mean_of_both_faces_J_per_m2": 0.64, "first_layer_above_highest_ceramic_atom_angstrom": 1.95, "first_layer_to_nearest_ceramic_atom": {"Pt–O": {"least_angstrom": 2.03, "mean_angstrom": 2.93}, "Pt–W": {"least_angstrom": 3.68, "mean_angstrom": 4.2}}, "in_the_top_angstrom_of_a_cell_of_the_bare_face": "2 O", "area_angstrom2": 108.2, "film_principal_strains": [0.0486, 0.0306], "angle_as_laid_between_film_shortest_in_plane_bond_and_face_shortest_repeat_degrees": 0.0, "k_mesh": [3, 3, 1], "electron_barrier_with_HSE06_edges_eV": 0.36, "ceramic_HSE06_gap_on_its_mesh_eV": 3.1, "barrier_range_over_the_middle_atoms_eV": 0.43, "barrier_definition": "The bulk's HSE06 conduction edge, lined up on the electrostatic potential at the slab's middle atoms, less the slab's r²SCAN+rVV10 Fermi level. The range is the span of those atoms' line-ups. That span is between single sites of a thin, relaxed slab, and isn't the mean's error. In 173 test designs the innermost atoms alone moved the mean by at most about 0.25 eV.", "bulk_HSE06_and_r2SCAN_edges_seconds_on_16_CPUs": 1172, "crystals": ["WO₃ is indexed in P21/c, with a = 7.277 Å, b = 7.432 Å, c = 10.402 Å, β = 132.9°, as DFT relaxed it. It started from the Crystallography Open Database's entry 2106382, which PET-MAD relaxed first."], "structure_relaxed_by_PET_MAD": {"cell_angstrom": [[7.277, 7.432, 0.0], [-7.277, 7.432, 0.0], [0.0, 0.0, 35.41]], "elements": ["O", "O", "O", "O", "O", "O", "O", "O", "O", "O", "W", "W", "W", "W", "O", "O", "O", "O", "W", "W", "W", "W", "O", "O", "O", "O", "O", "O", "O", "O", "O", "O", "O", "O", "O", "O", "O", "O", "O", "O", "O", "O", "W", "W", "W", "W", "O", "O", "O", "O", "W", "W", "W", "W", "O", "O", "O", "O", "O", "O", "O", "O", "O", "O", "O", "O", "O", "O", "O", "O", "O", "O", "O", "O", "W", "W", "W", "W", "O", "O", "O", "O", "W", "W", "W", "W", "O", "O", "O", "O", "O", "O", "O", "O", "O", "O", "O", "O", "O", "O", "O", "O", "O", "O", "O", "O", "W", "W", "W", "W", "O", "O", "O", "O", "W", "W", "W", "W", "O", "O", "O", "O", "O", "O", "O", "O", "O", "O", "Pt", "Pt", "Pt", "Pt", "Pt", "Pt", "Pt", "Pt", "Pt", "Pt", "Pt", "Pt", "Pt", "Pt", "Pt", "Pt", "Pt", "Pt", "Pt", "Pt", "Pt", "Pt", "Pt", "Pt", "Pt", "Pt", "Pt", "Pt", "Pt", "Pt", "Pt", "Pt", "Pt", "Pt", "Pt", "Pt", "Pt", "Pt", "Pt", "Pt", "Pt", "Pt", "Pt", "Pt", "Pt", "Pt", "Pt", "Pt", "Pt", "Pt", "Pt", "Pt", "Pt", "Pt", "Pt", "Pt", "Pt", "Pt", "Pt", "Pt"], "positions_angstrom": [[2.496, 3.862, 5.516], [2.496, 11.294, 5.516], [-1.732, 7.724, 5.5], [5.544, 7.724, 5.5], [-1.263, 13.036, 7.262], [-1.263, 5.604, 7.262], [-6.833, 7.631, 7.166], [0.443, 7.631, 7.166], [0.349, 3.53, 7.195], [0.349, 10.962, 7.195], [-1.361, 11.325, 7.898], [-1.361, 3.893, 7.898], [2.147, 7.356, 7.901], [-5.13, 7.356, 7.901], [-4.841, 9.203, 7.266], [2.436, 9.203, 7.266], [1.993, 5.554, 7.687], [-5.284, 5.554, 7.687], [2.249, 3.606, 7.164], [2.249, 11.038, 7.164], [-1.467, 7.596, 7.158], [5.81, 7.596, 7.158], [4.001, 7.247, 7.718], [-3.275, 7.247, 7.718], [-3.218, 11.347, 7.767], [-3.218, 3.915, 7.767], [-1.582, 9.389, 7.661], [-1.582, 1.956, 7.661], [-1.061, 11.522, 9.584], [-1.061, 4.09, 9.584], [-5.382, 7.621, 9.588], [1.895, 7.621, 9.588], [6.154, 7.292, 9.467], [-1.122, 7.292, 9.467], [1.942, 3.378, 9.484], [1.942, 10.81, 9.484], [2.492, 5.518, 11.187], [-4.784, 5.518, 11.187], [-3.168, 10.898, 11.165], [-3.168, 3.466, 11.165], [-3.206, 7.716, 11.188], [4.07, 7.716, 11.188], [2.287, 7.246, 11.736], [-4.99, 7.246, 11.736], [-1.389, 11.308, 11.767], [-1.389, 3.876, 11.767], [-1.064, 9.367, 11.24], [-1.064, 1.935, 11.24], [-1.672, 13.096, 11.728], [-1.672, 5.664, 11.728], [-1.348, 7.587, 11.164], [5.929, 7.587, 11.164], [2.243, 3.537, 11.184], [2.243, 10.969, 11.184], [0.48, 4.001, 11.773], [0.48, 11.433, 11.773], [0.415, 7.172, 11.783], [-6.862, 7.172, 11.783], [-5.231, 9.245, 11.741], [2.046, 9.245, 11.741], [2.609, 7.055, 13.41], [-4.668, 7.055, 13.41], [-1.644, 10.941, 13.427], [-1.644, 3.508, 13.427], [2.61, 3.924, 13.506], [2.61, 11.356, 13.506], [-1.642, 7.81, 13.523], [5.634, 7.81, 13.523], [-1.113, 13.029, 15.256], [-1.121, 5.59, 15.238], [-6.713, 7.634, 15.144], [0.572, 7.634, 15.126], [0.47, 3.448, 15.164], [0.467, 10.884, 15.152], [-1.313, 11.292, 15.743], [-1.314, 3.86, 15.744], [2.347, 7.262, 15.748], [-4.931, 7.26, 15.751], [-4.671, 9.186, 15.215], [2.611, 9.182, 15.201], [2.063, 5.484, 15.712], [-5.21, 5.482, 15.706], [2.324, 3.544, 15.151], [2.323, 10.971, 15.148], [-1.288, 7.597, 15.177], [5.984, 7.598, 15.18], [4.185, 7.153, 15.759], [-3.092, 7.163, 15.769], [-3.156, 11.343, 15.786], [-3.157, 3.906, 15.795], [-1.489, 9.319, 15.746], [-1.495, 1.886, 15.747], [-1.012, 11.409, 17.48], [-0.99, 3.978, 17.478], [-5.199, 7.553, 17.473], [2.108, 7.568, 17.474], [6.384, 7.282, 17.383], [-0.842, 7.248, 17.311], [1.993, 3.293, 17.368], [1.96, 10.701, 17.326], [2.487, 5.472, 19.124], [-4.761, 5.457, 19.118], [-3.126, 10.974, 19.236], [-3.1, 3.516, 19.071], [-3.047, 7.604, 19.025], [4.25, 7.575, 19.236], [2.408, 7.25, 19.613], [-4.829, 7.24, 19.597], [-1.28, 11.228, 19.638], [-1.309, 3.814, 19.633], [-1.066, 9.302, 19.26], [-1.044, 1.868, 19.342], [-1.433, 13.07, 19.593], [-1.47, 5.661, 19.557], [-1.186, 7.487, 18.974], [6.113, 7.486, 19.065], [2.289, 3.518, 19.043], [2.308, 10.942, 18.989], [0.6, 3.88, 19.786], [0.624, 11.306, 19.715], [0.506, 7.255, 19.736], [-6.728, 7.226, 19.811], [-5.031, 9.23, 19.679], [2.263, 9.243, 19.675], [2.598, 7.003, 21.339], [-4.365, 7.014, 21.273], [-1.449, 11.061, 21.378], [-1.681, 3.684, 21.34], [0.636, 18.954, 23.337], [-0.847, 16.448, 23.342], [5.006, 21.464, 23.354], [3.454, 18.928, 23.352], [-0.841, 21.483, 23.338], [-2.351, 18.984, 23.256], [-3.751, 16.52, 23.36], [2.09, 21.452, 23.293], [-2.341, 23.891, 23.364], [-3.859, 21.466, 23.246], [-5.266, 18.928, 23.305], [0.604, 23.924, 23.353], [1.993, 16.521, 23.346], [-6.749, 21.472, 23.326], [-0.828, 26.389, 23.298], [2.041, 19.824, 25.487], [0.581, 17.309, 25.526], [-0.868, 14.822, 25.532], [4.95, 19.76, 25.51], [0.616, 22.232, 25.494], [-0.872, 19.774, 25.496], [-2.317, 17.315, 25.518], [3.517, 22.264, 25.527], [-0.873, 24.699, 25.527], [-2.356, 22.221, 25.481], [-3.729, 19.785, 25.394], [2.053, 24.744, 25.522], [-3.792, 24.724, 25.525], [-5.25, 22.23, 25.522], [-6.745, 19.738, 25.455], [3.499, 20.585, 27.644], [2.043, 18.108, 27.644], [0.588, 15.63, 27.644], [-0.867, 13.152, 27.644], [2.043, 23.062, 27.644], [0.588, 20.585, 27.644], [-0.867, 18.108, 27.644], [-2.323, 15.63, 27.644], [0.588, 25.54, 27.644], [-0.867, 23.062, 27.644], [-2.323, 20.585, 27.644], [-3.778, 18.108, 27.644], [-2.323, 25.54, 27.644], [-3.778, 23.062, 27.644], [-5.233, 20.585, 27.644], [0.588, 18.933, 29.91], [-0.867, 16.456, 29.91], [4.954, 21.411, 29.91], [3.499, 18.933, 29.91], [-0.867, 21.411, 29.91], [-2.323, 18.933, 29.91], [-3.778, 16.456, 29.91], [2.043, 21.411, 29.91], [-2.323, 23.888, 29.91], [-3.778, 21.411, 29.91], [-5.233, 18.933, 29.91], [0.588, 23.888, 29.91], [2.043, 16.456, 29.91], [-6.689, 21.411, 29.91], [-0.867, 26.366, 29.91]]}, "structure_relaxed_by_DFT": {"cell_angstrom": [[7.277, 7.432, 0.0], [-7.277, 7.432, 0.0], [0.0, 0.0, 35.41]], "elements": ["O", "O", "O", "O", "O", "O", "O", "O", "O", "O", "W", "W", "W", "W", "O", "O", "O", "O", "W", "W", "W", "W", "O", "O", "O", "O", "O", "O", "O", "O", "O", "O", "O", "O", "O", "O", "O", "O", "O", "O", "O", "O", "W", "W", "W", "W", "O", "O", "O", "O", "W", "W", "W", "W", "O", "O", "O", "O", "O", "O", "O", "O", "O", "O", "O", "O", "O", "O", "O", "O", "O", "O", "O", "O", "W", "W", "W", "W", "O", "O", "O", "O", "W", "W", "W", "W", "O", "O", "O", "O", "O", "O", "O", "O", "O", "O", "O", "O", "O", "O", "O", "O", "O", "O", "O", "O", "W", "W", "W", "W", "O", "O", "O", "O", "W", "W", "W", "W", "O", "O", "O", "O", "O", "O", "O", "O", "O", "O", "Pt", "Pt", "Pt", "Pt", "Pt", "Pt", "Pt", "Pt", "Pt", "Pt", "Pt", "Pt", "Pt", "Pt", "Pt", "Pt", "Pt", "Pt", "Pt", "Pt", "Pt", "Pt", "Pt", "Pt", "Pt", "Pt", "Pt", "Pt", "Pt", "Pt", "Pt", "Pt", "Pt", "Pt", "Pt", "Pt", "Pt", "Pt", "Pt", "Pt", "Pt", "Pt", "Pt", "Pt", "Pt", "Pt", "Pt", "Pt", "Pt", "Pt", "Pt", "Pt", "Pt", "Pt", "Pt", "Pt", "Pt", "Pt", "Pt", "Pt"], "positions_angstrom": [[2.496, 3.862, 5.516], [2.496, 11.294, 5.516], [-1.732, 7.724, 5.5], [5.544, 7.724, 5.5], [-1.263, 13.036, 7.262], [-1.263, 5.604, 7.262], [-6.833, 7.631, 7.166], [0.443, 7.631, 7.166], [0.349, 3.53, 7.195], [0.349, 10.962, 7.195], [-1.361, 11.325, 7.898], [-1.361, 3.893, 7.898], [2.147, 7.356, 7.901], [-5.13, 7.356, 7.901], [-4.841, 9.203, 7.266], [2.436, 9.203, 7.266], [1.993, 5.554, 7.687], [-5.284, 5.554, 7.687], [2.249, 3.606, 7.164], [2.249, 11.038, 7.164], [-1.467, 7.596, 7.158], [5.81, 7.596, 7.158], [4.001, 7.247, 7.718], [-3.275, 7.247, 7.718], [-3.218, 11.347, 7.767], [-3.218, 3.915, 7.767], [-1.582, 9.389, 7.661], [-1.582, 1.956, 7.661], [-1.061, 11.522, 9.584], [-1.061, 4.09, 9.584], [-5.382, 7.621, 9.588], [1.895, 7.621, 9.588], [6.154, 7.292, 9.467], [-1.122, 7.292, 9.467], [1.942, 3.378, 9.484], [1.942, 10.81, 9.484], [2.492, 5.518, 11.187], [-4.784, 5.518, 11.187], [-3.168, 10.898, 11.165], [-3.168, 3.466, 11.165], [-3.206, 7.716, 11.188], [4.07, 7.716, 11.188], [2.287, 7.246, 11.736], [-4.99, 7.246, 11.736], [-1.389, 11.308, 11.767], [-1.389, 3.876, 11.767], [-1.064, 9.367, 11.24], [-1.064, 1.935, 11.24], [-1.672, 13.096, 11.728], [-1.672, 5.664, 11.728], [-1.348, 7.587, 11.164], [5.929, 7.587, 11.164], [2.243, 3.537, 11.184], [2.243, 10.969, 11.184], [0.48, 4.001, 11.773], [0.48, 11.433, 11.773], [0.415, 7.172, 11.783], [-6.862, 7.172, 11.783], [-5.231, 9.245, 11.741], [2.046, 9.245, 11.741], [2.609, 7.055, 13.41], [-4.668, 7.055, 13.41], [-1.644, 10.941, 13.427], [-1.644, 3.508, 13.427], [2.61, 3.924, 13.506], [2.61, 11.356, 13.506], [-1.642, 7.81, 13.523], [5.634, 7.81, 13.523], [-1.083, 13.045, 15.226], [-1.092, 5.605, 15.205], [-6.718, 7.685, 15.13], [0.566, 7.686, 15.114], [0.48, 3.442, 15.152], [0.476, 10.876, 15.135], [-1.289, 11.293, 15.731], [-1.289, 3.862, 15.738], [2.323, 7.29, 15.74], [-4.956, 7.288, 15.745], [-4.645, 9.203, 15.209], [2.639, 9.198, 15.19], [2.039, 5.506, 15.691], [-5.233, 5.504, 15.685], [2.346, 3.567, 15.163], [2.345, 10.994, 15.16], [-1.308, 7.593, 15.186], [5.965, 7.596, 15.188], [4.175, 7.152, 15.745], [-3.103, 7.161, 15.756], [-3.146, 11.394, 15.768], [-3.146, 3.956, 15.78], [-1.518, 9.339, 15.728], [-1.521, 1.909, 15.73], [-0.992, 11.418, 17.459], [-0.964, 3.996, 17.463], [-5.219, 7.582, 17.462], [2.098, 7.598, 17.46], [6.384, 7.307, 17.353], [-0.842, 7.263, 17.283], [2.006, 3.329, 17.35], [1.971, 10.733, 17.298], [2.521, 5.492, 19.102], [-4.732, 5.478, 19.091], [-3.12, 10.953, 19.224], [-3.089, 3.5, 19.031], [-3.046, 7.643, 18.985], [4.258, 7.616, 19.224], [2.413, 7.308, 19.603], [-4.823, 7.301, 19.586], [-1.27, 11.213, 19.623], [-1.304, 3.796, 19.623], [-1.046, 9.304, 19.27], [-1.019, 1.877, 19.344], [-1.449, 13.076, 19.536], [-1.487, 5.667, 19.517], [-1.186, 7.473, 18.958], [6.119, 7.475, 19.046], [2.297, 3.574, 19.032], [2.321, 10.997, 18.966], [0.6, 3.913, 19.783], [0.627, 11.339, 19.683], [0.518, 7.239, 19.693], [-6.719, 7.213, 19.79], [-5.048, 9.25, 19.671], [2.25, 9.267, 19.659], [2.576, 7.018, 21.312], [-4.344, 7.028, 21.24], [-1.413, 11.116, 21.355], [-1.712, 3.732, 21.314], [0.628, 18.99, 23.332], [-0.842, 16.442, 23.321], [5.0, 21.463, 23.338], [3.45, 18.946, 23.341], [-0.841, 21.477, 23.322], [-2.349, 19.013, 23.218], [-3.732, 16.552, 23.348], [2.095, 21.46, 23.241], [-2.34, 23.874, 23.348], [-3.875, 21.482, 23.194], [-5.257, 18.96, 23.312], [0.583, 23.926, 23.336], [1.979, 16.548, 23.331], [-6.735, 21.457, 23.317], [-0.839, 26.4, 23.267], [2.044, 19.831, 25.459], [0.574, 17.317, 25.487], [-0.868, 14.823, 25.494], [4.952, 19.762, 25.464], [0.623, 22.231, 25.449], [-0.879, 19.77, 25.458], [-2.306, 17.34, 25.468], [3.504, 22.268, 25.472], [-0.88, 24.727, 25.474], [-2.366, 22.21, 25.441], [-3.732, 19.796, 25.375], [2.044, 24.739, 25.474], [-3.789, 24.722, 25.478], [-5.236, 22.236, 25.471], [-6.74, 19.745, 25.434], [3.494, 20.58, 27.566], [2.039, 18.102, 27.566], [0.584, 15.625, 27.566], [-0.872, 13.147, 27.566], [2.039, 23.057, 27.566], [0.584, 20.58, 27.566], [-0.872, 18.102, 27.566], [-2.327, 15.625, 27.566], [0.584, 25.534, 27.566], [-0.872, 23.057, 27.566], [-2.327, 20.58, 27.566], [-3.782, 18.102, 27.566], [-2.327, 25.534, 27.566], [-3.782, 23.057, 27.566], [-5.238, 20.58, 27.566], [0.584, 18.928, 29.832], [-0.872, 16.45, 29.832], [4.95, 21.405, 29.832], [3.494, 18.928, 29.832], [-0.872, 21.405, 29.832], [-2.327, 18.928, 29.832], [-3.782, 16.45, 29.832], [2.039, 21.405, 29.832], [-2.327, 23.883, 29.832], [-3.782, 21.405, 29.832], [-5.238, 18.928, 29.832], [0.584, 23.883, 29.832], [2.039, 16.45, 29.832], [-6.693, 21.405, 29.832], [-0.872, 26.36, 29.832]]}, "run_times": ["search of a film's placings with PET-MAD (188 atoms): 192 s on 16 vCPUs (AMD EPYC).", "r²SCAN+rVV10 relaxation of a slab, 5 runs (60 to 188 atoms): 68 to 736 s each on 16 vCPUs (AMD EPYC).", "r²SCAN+rVV10 levels of a slab (188 atoms): 233 s on 16 vCPUs (Intel Xeon)."]}